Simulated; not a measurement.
{"formula": "Ta2Pd9Sn", "space_group": "P4/mmm", "property": "orbital make-up of the electronic states", "method": {"name": "r²SCAN, with Löwdin's projections of the states", "program": "our DFT code", "known_error": "In our tests on 61 crystals, our DFT code and VASP agreed within 0.05 eV on a centre and 1 point on a share nine times in ten, but another choice of orbitals often changes a share by 10 to 60% of itself, and typically moves a centre by 0.1 eV, or by 0.3 for an early metal's d and 0.7 for a metal's p."}, "notes": ["Our DFT code projects the states on free atoms' orbitals, made orthogonal by Löwdin's method, and our own script averages over energy, so counts and shares are approximate.", "A shell's centre is the mean energy of the middle 80% of its filled states, over all its element's atoms, and its marks are the means around their 10% and 90% points. Its count includes its share of the bonds, so a formally empty shell has one too.", "Energies are from the Fermi level, and states are counted down to −12 eV, or −17 for Ta 5d, Sn 5s and Sn 5p. A shell may have gaps between its marks, so its centre is a mean and needn't be a level. Weight in a distant band can pull a mark far out, and the centre too.", "Densities of states are of both spins, and are converged to about 5%, except beside narrow peaks and in dips. Those at the Fermi level are averaged over about 0.1 eV, so beside a steep edge they take in its tail.", "The rest of the states lies in shells that aren't named, such as most elements' outer s, or in no orbital, as between the atoms. Most metals' empty p shells aren't projected on, so their neighbours' counts and shares take in part of that weight.", "These states are calculated without spin–orbit coupling, which would split Sn 5p and Ta 5d."], "values": {"filled_shells": {"Ta 5d": {"electrons_per_atom": 3.6, "centre_eV": -3.97, "lower_mark_eV": -6.2, "upper_mark_eV": -0.9}, "Pd 4d": {"electrons_per_atom": 9.2, "centre_eV": -3.89, "lower_mark_eV": -5.9, "upper_mark_eV": -1.9}, "Sn 5s": {"electrons_per_atom": 1.4, "centre_eV": -8.03, "lower_mark_eV": -9.9, "upper_mark_eV": -2.2}, "Sn 5p": {"electrons_per_atom": 2.7, "centre_eV": -3.95, "lower_mark_eV": -6.4, "upper_mark_eV": -0.3}}, "states_at_the_fermi_level_per_eV_per_atom": 0.59, "mean_states_per_eV_per_atom_in_ranges_from_the_fermi_level": {"−1.5 to 0 eV": 0.38, "−0.3 to 0 eV": 0.45, "0 to 0.3 eV": 0.8, "0 to 1.5 eV": 0.86}, "shares_at_the_fermi_level_percent": {"Ta 5d": 39, "Pd 4d": 37, "Sn 5p": 16, "the rest": 9}, "states_at_the_fermi_level_per_eV_per_atom_of_its_element": {"Ta 5d": 1.36, "Pd 4d": 0.29, "Sn 5s": 0.01, "Sn 5p": 1.11}}, "structure": {"cell": {"a": 3.949, "c": 11.966}, "sites": [["Ta", "2g", 0, 0, 0.3308], ["Pd", "1c", 0.5, 0.5, 0], ["Pd", "2e", 0, 0.5, 0.5], ["Pd", "2h", 0.5, 0.5, 0.3396], ["Pd", "4i", 0, 0.5, 0.1786], ["Sn", "1a", 0, 0, 0]], "relaxed_in": "r²SCAN", "starting_structure": "a calculated one from the Alexandria database"}, "ground_state": {"method": "r²SCAN", "program": "our DFT code", "energy_above_hull_meV_per_atom": 55, "magnetic_order": "none"}, "notes_on_the_results": {"notes": ["Within 1.5 eV of the Fermi level the density of states, per eV and atom and averaged over about 0.1 eV, is highest (1.36) at +0.75 eV. It stays above half of that from +0.12 to +0.97 eV. Within 1.5 eV of the Fermi level it is lowest (0.081) at −0.70 eV."]}, "run_times": {"this_property": ["Our DFT code, r²SCAN single point with density of states (12 atoms, 243 k-points, 1,734-point k-mesh for the density of states): 22 s on 16 vCPUs (AMD EPYC)."]}}